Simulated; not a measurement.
{"material": "amorphous Zr₀.₇Y₀.₃O₁.₈₅ on 4H-SiC", "family": "amorphous insulators on GaN and silicon carbide", "design": {"channel": "4H-SiC", "host": "Zr", "guest": "Y", "share": 0.3, "nitrogen": 0}, "what": "one periodic stack of amorphous Zr₀.₇Y₀.₃O₁.₈₅ and 4H-SiC(0001), with two interfaces", "formula": "Y10Zr23C120H24O73Si120", "method": "Quenched from the melt with the learned potential PET-MAD, and partly relaxed in r²SCAN with the channel's inner planes held. The barriers use this stack's line-up, HSE06 edges for the channel, and dielectric-dependent PBE0 edges for the vibrating glass. The channel is two mirrored halves, whose backs are capped with hydrogen and face each other across a gap.", "check_against_measurements": {"summary": "Barriers for holes were compared with 18 photoemission values from three groups, mostly of simple oxides on GaN. A change of insulator within one group's values was 0.63 eV off, against 1.03 eV for predicting no change, but among the metal oxides alone it was hardly better than predicting no change. Barriers for electrons failed the same check (1.6 eV off, no better than no change), and oxynitrides, the interface's own dipole and the other properties are unchecked.", "properties": {"barrier for holes": {"bar": "missed, with an error in a change of 0.63 eV, where 0.5 was allowed and predicting no change gives 1.03", "least_change_taken_as_resolved": "0.65 eV"}}, "failed": {"barrier for electrons": "an error in a change of 1.63 eV, against a bar of 0.50 and 1.60 for predicting no change"}}, "caveats": ["The hybrid's gaps of these glasses can miss those of real films by about 2 eV either way. Silica's is 9.9 eV against a measured 8.9 (Afanas'ev and Stesmans, 2000), and MgO's barriers on GaN are 2.3 eV for holes and 0.1 for electrons, against a measured 1.2 and 2.8 (Supardan and colleagues, 2019)."], "caution": "Some of these results are doubtful; see the notes after them.", "quench_ps": 13.8, "barriers_ev": {"electrons": 0.191, "holes": 2.449}, "r2scan_gap_at_one_k_point_ev": 2.564, "largest_force_left_ev_angstrom": 0.051, "structure_from_learned_potential": {"lattice_angstrom": [[9.228, 5.328, 0.0], [-9.228, 5.328, 0.0], [0.0, 0.0, 44.675]], "sites_fractional": [["Si", 0.002, 0.5002, 0.6134], ["Si", 0.1628, 0.8362, 0.6106], ["Si", 0.0006, 0.0032, 0.6139], ["Si", 0.1664, 0.3306, 0.6145], ["Si", 0.3374, 0.6659, 0.6114], ["Si", 0.3365, 0.1697, 0.6141], ["Si", 0.4968, 0.4999, 0.6136], ["Si", 0.6676, 0.8333, 0.6146], ["Si", 0.4949, 0.9939, 0.6132], ["Si", 0.6684, 0.3385, 0.6136], ["Si", 0.8347, 0.6668, 0.6146], ["Si", 0.8281, 0.1664, 0.6143], ["C", 0.1686, 0.6682, 0.5993], ["C", 0.333, 0.002, 0.599], ["C", 0.1685, 0.1668, 0.5997], ["C", 0.3308, 0.4968, 0.5989], ["C", 0.5027, 0.8332, 0.5986], ["C", 0.5011, 0.3359, 0.5996], ["C", 0.6669, 0.6657, 0.6006], ["C", 0.8324, 0.0009, 0.6002], ["C", 0.662, 0.1665, 0.6002], ["C", 0.8359, 0.5021, 0.5995], ["C", 0.9952, 0.8342, 0.5989], ["C", 0.9997, 0.332, 0.6003], ["Si", 0.1669, 0.6666, 0.5569], ["Si", 0.3336, 0.001, 0.5569], ["Si", 0.167, 0.1667, 0.5574], ["Si", 0.3326, 0.4989, 0.5569], ["Si", 0.501, 0.8337, 0.5568], ["Si", 0.5001, 0.3338, 0.5572], ["Si", 0.6669, 0.6665, 0.5576], ["Si", 0.833, 0.0001, 0.5576], ["Si", 0.6658, 0.1666, 0.5575], ["Si", 0.8336, 0.5004, 0.5572], ["Si", 0.9984, 0.8334, 0.5569], ["Si", 1.0, 0.3329, 0.5576], ["C", 0.1667, 0.5, 0.5431], ["C", 0.3333, 0.8333, 0.5431], ["C", 0.1667, 1.0, 0.5431], ["C", 0.3333, 0.3333, 0.5431], ["C", 0.5, 0.6667, 0.5431], ["C", 0.5, 0.1667, 0.5431], ["C", 0.6667, 0.5, 0.5431], ["C", 0.8333, 0.8333, 0.5431], ["C", 0.6667, 1.0, 0.5431], ["C", 0.8333, 0.3333, 0.5431], ["C", 0.0, 0.6667, 0.5431], ["C", 0.0, 0.1667, 0.5431], ["Si", 0.1667, 0.5, 0.5007], ["Si", 0.3333, 0.8333, 0.5007], ["Si", 0.1667, 1.0, 0.5007], ["Si", 0.3333, 0.3333, 0.5007], ["Si", 0.5, 0.6667, 0.5007], ["Si", 0.5, 0.1667, 0.5007], ["Si", 0.6667, 0.5, 0.5007], ["Si", 0.8333, 0.8333, 0.5007], ["Si", 0.6667, 1.0, 0.5007], ["Si", 0.8333, 0.3333, 0.5007], ["Si", 0.0, 0.6667, 0.5007], ["Si", 0.0, 0.1667, 0.5007], ["C", 0.1667, 0.6667, 0.4866], ["C", 0.3333, 0.0, 0.4866], ["C", 0.1667, 0.1667, 0.4866], ["C", 0.3333, 0.5, 0.4866], ["C", 0.5, 0.8333, 0.4866], ["C", 0.5, 0.3333, 0.4866], ["C", 0.6667, 0.6667, 0.4866], ["C", 0.8333, 0.0, 0.4866], ["C", 0.6667, 0.1667, 0.4866], ["C", 0.8333, 0.5, 0.4866], ["C", 0.0, 0.8333, 0.4866], ["C", 0.0, 0.3333, 0.4866], ["Si", 0.1667, 0.6667, 0.4443], ["Si", 0.3333, 0.0, 0.4443], ["Si", 0.1667, 0.1667, 0.4443], ["Si", 0.3333, 0.5, 0.4443], ["Si", 0.5, 0.8333, 0.4443], ["Si", 0.5, 0.3333, 0.4443], ["Si", 0.6667, 0.6667, 0.4443], ["Si", 0.8333, 0.0, 0.4443], ["Si", 0.6667, 0.1667, 0.4443], ["Si", 0.8333, 0.5, 0.4443], ["Si", 0.0, 0.8333, 0.4443], ["Si", 0.0, 0.3333, 0.4443], ["C", 1.0, 0.5, 0.4304], ["C", 0.1667, 0.8333, 0.4304], ["C", 0.0, 0.0, 0.4304], ["C", 0.1667, 0.3333, 0.4304], ["C", 0.3333, 0.6667, 0.4304], ["C", 0.3333, 0.1667, 0.4304], ["C", 0.5, 0.5, 0.4304], ["C", 0.6667, 0.8333, 0.4304], ["C", 0.5, 1.0, 0.4304], ["C", 0.6667, 0.3333, 0.4304], ["C", 0.8333, 0.6667, 0.4304], ["C", 0.8333, 0.1667, 0.4304], ["Si", 1.0, 0.5, 0.388], ["Si", 0.1667, 0.8333, 0.388], ["Si", 0.0, 0.0, 0.388], ["Si", 0.1667, 0.3333, 0.388], ["Si", 0.3333, 0.6667, 0.388], ["Si", 0.3333, 0.1667, 0.388], ["Si", 0.5, 0.5, 0.388], ["Si", 0.6667, 0.8333, 0.388], ["Si", 0.5, 1.0, 0.388], ["Si", 0.6667, 0.3333, 0.388], ["Si", 0.8333, 0.6667, 0.388], ["Si", 0.8333, 0.1667, 0.388], ["C", 0.1667, 0.6667, 0.3739], ["C", 0.3333, 0.0, 0.3739], ["C", 0.1667, 0.1667, 0.3739], ["C", 0.3333, 0.5, 0.3739], ["C", 0.5, 0.8333, 0.3739], ["C", 0.5, 0.3333, 0.3739], ["C", 0.6667, 0.6667, 0.3739], ["C", 0.8333, 0.0, 0.3739], ["C", 0.6667, 0.1667, 0.3739], ["C", 0.8333, 0.5, 0.3739], ["C", 0.0, 0.8333, 0.3739], ["C", 0.0, 0.3333, 0.3739], ["H", 0.1667, 0.6667, 0.3499], ["H", 0.3333, 0.0, 0.3499], ["H", 0.1667, 0.1667, 0.3499], ["H", 0.3333, 0.5, 0.3499], ["H", 0.5, 0.8333, 0.3499], ["H", 0.5, 0.3333, 0.3499], ["H", 0.6667, 0.6667, 0.3499], ["H", 0.8333, 0.0, 0.3499], ["H", 0.6667, 0.1667, 0.3499], ["H", 0.8333, 0.5, 0.3499], ["H", 0.0, 0.8333, 0.3499], ["H", 0.0, 0.3333, 0.3499], ["Si", 0.0041, 0.509, 0.0028], ["Si", 0.1674, 0.8379, 0.9985], ["Si", 0.0003, 0.0027, 0.0006], ["Si", 0.1668, 0.3334, 0.0001], ["Si", 0.3316, 0.6711, 0.001], ["Si", 0.3383, 0.1702, 0.9986], ["Si", 0.4977, 0.5047, 0.9988], ["Si", 0.6684, 0.8409, 0.9996], ["Si", 0.4991, 0.0004, 0.9991], ["Si", 0.672, 0.3367, 0.9991], ["Si", 0.8313, 0.6689, 0.9995], ["Si", 0.8349, 0.1724, 0.9995], ["C", 0.1697, 0.6748, 0.0154], ["C", 0.3348, 0.003, 0.0133], ["C", 0.1692, 0.1683, 0.0137], ["C", 0.3316, 0.5021, 0.0139], ["C", 0.5009, 0.836, 0.0139], ["C", 0.5035, 0.3386, 0.0126], ["C", 0.6654, 0.671, 0.0133], ["C", 0.8349, 0.0056, 0.014], ["C", 0.6665, 0.1677, 0.0134], ["C", 0.8331, 0.504, 0.0145], ["C", 0.9992, 0.8348, 0.0134], ["C", 0.0013, 0.3363, 0.014], ["Si", 0.1675, 0.6687, 0.0568], ["Si", 0.3336, 0.0005, 0.0558], ["Si", 0.1673, 0.1668, 0.0561], ["Si", 0.333, 0.5002, 0.0562], ["Si", 0.5002, 0.8339, 0.0563], ["Si", 0.5007, 0.3342, 0.0556], ["Si", 0.6663, 0.6673, 0.0559], ["Si", 0.8334, 0.001, 0.0563], ["Si", 0.6663, 0.1667, 0.056], ["Si", 0.8327, 0.5008, 0.0565], ["Si", 0.0, 0.8333, 0.056], ["Si", 0.0001, 0.3332, 0.0564], ["C", 0.1667, 0.5, 0.0703], ["C", 0.3333, 0.8333, 0.0703], ["C", 0.1667, 1.0, 0.0703], ["C", 0.3333, 0.3333, 0.0703], ["C", 0.5, 0.6667, 0.0703], ["C", 0.5, 0.1667, 0.0703], ["C", 0.6667, 0.5, 0.0703], ["C", 0.8333, 0.8333, 0.0703], ["C", 0.6667, 1.0, 0.0703], ["C", 0.8333, 0.3333, 0.0703], ["C", 0.0, 0.6667, 0.0703], ["C", 0.0, 0.1667, 0.0703], ["Si", 0.1667, 0.5, 0.1127], ["Si", 0.3333, 0.8333, 0.1127], ["Si", 0.1667, 1.0, 0.1127], ["Si", 0.3333, 0.3333, 0.1127], ["Si", 0.5, 0.6667, 0.1127], ["Si", 0.5, 0.1667, 0.1127], ["Si", 0.6667, 0.5, 0.1127], ["Si", 0.8333, 0.8333, 0.1127], ["Si", 0.6667, 1.0, 0.1127], ["Si", 0.8333, 0.3333, 0.1127], ["Si", 0.0, 0.6667, 0.1127], ["Si", 0.0, 0.1667, 0.1127], ["C", 0.1667, 0.6667, 0.1268], ["C", 0.3333, 0.0, 0.1268], ["C", 0.1667, 0.1667, 0.1268], ["C", 0.3333, 0.5, 0.1268], ["C", 0.5, 0.8333, 0.1268], ["C", 0.5, 0.3333, 0.1268], ["C", 0.6667, 0.6667, 0.1268], ["C", 0.8333, 0.0, 0.1268], ["C", 0.6667, 0.1667, 0.1268], ["C", 0.8333, 0.5, 0.1268], ["C", 0.0, 0.8333, 0.1268], ["C", 0.0, 0.3333, 0.1268], ["Si", 0.1667, 0.6667, 0.1691], ["Si", 0.3333, 0.0, 0.1691], ["Si", 0.1667, 0.1667, 0.1691], ["Si", 0.3333, 0.5, 0.1691], ["Si", 0.5, 0.8333, 0.1691], ["Si", 0.5, 0.3333, 0.1691], ["Si", 0.6667, 0.6667, 0.1691], ["Si", 0.8333, 0.0, 0.1691], ["Si", 0.6667, 0.1667, 0.1691], ["Si", 0.8333, 0.5, 0.1691], ["Si", 0.0, 0.8333, 0.1691], ["Si", 0.0, 0.3333, 0.1691], ["C", 1.0, 0.5, 0.1831], ["C", 0.1667, 0.8333, 0.1831], ["C", 0.0, 0.0, 0.1831], ["C", 0.1667, 0.3333, 0.1831], ["C", 0.3333, 0.6667, 0.1831], ["C", 0.3333, 0.1667, 0.1831], ["C", 0.5, 0.5, 0.1831], ["C", 0.6667, 0.8333, 0.1831], ["C", 0.5, 1.0, 0.1831], ["C", 0.6667, 0.3333, 0.1831], ["C", 0.8333, 0.6667, 0.1831], ["C", 0.8333, 0.1667, 0.1831], ["Si", 1.0, 0.5, 0.2254], ["Si", 0.1667, 0.8333, 0.2254], ["Si", 0.0, 0.0, 0.2254], ["Si", 0.1667, 0.3333, 0.2254], ["Si", 0.3333, 0.6667, 0.2254], ["Si", 0.3333, 0.1667, 0.2254], ["Si", 0.5, 0.5, 0.2254], ["Si", 0.6667, 0.8333, 0.2254], ["Si", 0.5, 1.0, 0.2254], ["Si", 0.6667, 0.3333, 0.2254], ["Si", 0.8333, 0.6667, 0.2254], ["Si", 0.8333, 0.1667, 0.2254], ["C", 0.1667, 0.6667, 0.2396], ["C", 0.3333, 0.0, 0.2396], ["C", 0.1667, 0.1667, 0.2396], ["C", 0.3333, 0.5, 0.2396], ["C", 0.5, 0.8333, 0.2396], ["C", 0.5, 0.3333, 0.2396], ["C", 0.6667, 0.6667, 0.2396], ["C", 0.8333, 0.0, 0.2396], ["C", 0.6667, 0.1667, 0.2396], ["C", 0.8333, 0.5, 0.2396], ["C", 0.0, 0.8333, 0.2396], ["C", 0.0, 0.3333, 0.2396], ["H", 0.1667, 0.6667, 0.2635], ["H", 0.3333, 0.0, 0.2635], ["H", 0.1667, 0.1667, 0.2635], ["H", 0.3333, 0.5, 0.2635], ["H", 0.5, 0.8333, 0.2635], ["H", 0.5, 0.3333, 0.2635], ["H", 0.6667, 0.6667, 0.2635], ["H", 0.8333, 0.0, 0.2635], ["H", 0.6667, 0.1667, 0.2635], ["H", 0.8333, 0.5, 0.2635], ["H", 0.0, 0.8333, 0.2635], ["H", 0.0, 0.3333, 0.2635], ["O", 0.012, 0.5236, 0.9672], ["Y", 0.1798, 0.1465, 0.9325], ["O", 0.7621, 0.3144, 0.7015], ["Y", 0.3006, 0.8215, 0.9283], ["O", 0.0165, 0.3381, 0.7935], ["O", 0.486, 0.5091, 0.962], ["O", 0.372, 0.1562, 0.7767], ["Y", 0.1469, 0.7209, 0.8368], ["O", 0.8978, 0.1718, 0.7385], ["O", 0.8391, 0.4936, 0.9106], ["Zr", 0.2622, 0.7722, 0.6736], ["O", 0.3502, 0.6862, 0.7026], ["O", 0.8262, 0.7952, 0.7701], ["O", 0.684, 0.8656, 0.9626], ["O", 0.4127, 0.6947, 0.9071], ["O", 0.8182, 0.1659, 0.6505], ["O", 0.4099, 0.2158, 0.8352], ["Zr", 0.0281, 0.9866, 0.8629], ["O", 0.479, 0.5003, 0.6505], ["Zr", 0.334, 0.3264, 0.6829], ["Y", 0.0078, 0.8534, 0.6837], ["Y", 0.77, 0.3653, 0.8693], ["O", 0.8453, 0.6645, 0.6523], ["O", 0.6998, 0.399, 0.7594], ["O", 0.6774, 0.3554, 0.6505], ["Zr", 0.4476, 0.6147, 0.814], ["O", 0.329, 0.3706, 0.909], ["Zr", 0.5859, 0.7445, 0.8832], ["Zr", 0.3311, 0.0328, 0.7381], ["O", 0.2501, 0.1198, 0.8826], ["Y", 0.9661, 0.1659, 0.6816], ["Zr", 0.8274, 0.8363, 0.9357], ["O", 0.1693, 0.318, 0.6515], ["O", 0.0725, 0.6778, 0.6971], ["O", 0.7865, 0.2202, 0.9051], ["Zr", 0.3972, 0.3472, 0.8681], ["Y", 0.649, 0.5819, 0.7429], ["O", 0.312, 0.9491, 0.6959], ["O", 0.614, 0.1467, 0.846], ["O", 0.8332, 0.1831, 0.962], ["O", 0.5854, 0.8234, 0.8411], ["O", 0.6593, 0.8194, 0.6514], ["O", 0.486, 0.0088, 0.9038], ["O", 0.5543, 0.3316, 0.8875], ["O", 0.2925, 0.3716, 0.8227], ["O", 0.6919, 0.3419, 0.9626], ["Zr", 0.8588, 0.5043, 0.6795], ["O", 0.0038, 0.5048, 0.6503], ["O", 0.1507, 0.8384, 0.6468], ["O", 0.1065, 0.1585, 0.7706], ["O", 0.9942, 0.0005, 0.9637], ["O", 0.0118, 0.4779, 0.7429], ["Zr", 0.7456, 0.2441, 0.7448], ["O", 0.4995, 0.9876, 0.9621], ["O", 0.4948, 0.4998, 0.7048], ["O", 0.37, 0.9187, 0.8287], ["O", 0.2574, 0.5996, 0.8262], ["Zr", 0.5697, 0.9789, 0.8174], ["O", 0.7279, 0.9293, 0.906], ["O", 0.1178, 0.4708, 0.9154], ["Zr", 0.3908, 0.0433, 0.8677], ["O", 0.0431, 0.1674, 0.8471], ["Zr", 0.5177, 0.6784, 0.6809], ["O", 0.9062, 0.9632, 0.7057], ["O", 0.5116, 0.805, 0.7868], ["O", 0.5019, 0.561, 0.8557], ["O", 0.9973, 0.4775, 0.8513], ["Zr", 0.943, 0.983, 0.7485], ["Zr", 0.4127, 0.7314, 0.7466], ["O", 0.8458, 0.6333, 0.7171], ["O", 0.6614, 0.142, 0.7863], ["O", 0.3552, 0.1867, 0.6511], ["O", 0.8562, 0.8016, 0.8459], ["Zr", 0.107, 0.3557, 0.7523], ["O", 0.8156, 0.6718, 0.9624], ["O", 0.17, 0.328, 0.9628], ["O", 0.1724, 0.843, 0.9622], ["O", 0.3187, 0.5334, 0.7644], ["O", 0.4726, 0.971, 0.6496], ["O", 0.2187, 0.8424, 0.8797], ["O", 0.5963, 0.7568, 0.7252], ["Zr", 0.92, 0.393, 0.9335], ["O", 0.9966, 0.6841, 0.7931], ["O", 0.9956, 0.9515, 0.9073], ["O", 0.6886, 0.6665, 0.9083], ["Y", 0.6309, 0.4597, 0.9316], ["O", 0.1676, 0.3044, 0.7108], ["Zr", 0.232, 0.1612, 0.8061], ["Zr", 0.0349, 0.6782, 0.7467], ["Y", 0.5321, 0.1536, 0.6803], ["O", 0.3248, 0.6723, 0.9641], ["O", 0.3843, 0.2073, 0.7104], ["Zr", 0.6669, 0.0488, 0.9306], ["O", 0.5463, 0.084, 0.73], ["O", 0.0047, 0.0102, 0.6507], ["O", 0.5941, 0.5656, 0.7933], ["O", 0.3506, 0.6686, 0.6481], ["O", 0.3422, 0.1721, 0.9621], ["O", 0.0931, 0.9154, 0.737], ["O", 0.7446, 0.4813, 0.8295], ["Y", 0.5932, 0.2988, 0.8021], ["Zr", 0.0939, 0.3797, 0.8326], ["O", 0.2624, 0.8047, 0.7511], ["Zr", 0.2997, 0.51, 0.9352], ["Zr", 0.8118, 0.6746, 0.8105], ["O", 0.1382, 0.9706, 0.8269]]}, "structure_after_r2scan": {"lattice_angstrom": [[9.228, 5.328, 0.0], [-9.228, 5.328, 0.0], [0.0, 0.0, 44.675]], "sites_fractional": [["Si", 0.0019, 0.4971, 0.6133], ["Si", 0.1632, 0.8335, 0.6112], ["Si", 0.0003, 0.9997, 0.614], ["Si", 0.1657, 0.3274, 0.6146], ["Si", 0.3375, 0.6633, 0.6112], ["Si", 0.3361, 0.166, 0.6139], ["Si", 0.4959, 0.4965, 0.6134], ["Si", 0.6667, 0.8298, 0.6146], ["Si", 0.495, 0.991, 0.613], ["Si", 0.6671, 0.3341, 0.6136], ["Si", 0.8335, 0.6626, 0.6144], ["Si", 0.8282, 0.1635, 0.6143], ["C", 0.1685, 0.666, 0.5995], ["C", 0.3325, 0.9988, 0.599], ["C", 0.168, 0.1639, 0.5998], ["C", 0.3301, 0.4941, 0.5989], ["C", 0.5026, 0.8305, 0.5985], ["C", 0.5007, 0.3331, 0.5996], ["C", 0.6663, 0.6629, 0.6006], ["C", 0.8322, 0.998, 0.6004], ["C", 0.6622, 0.1637, 0.6001], ["C", 0.835, 0.4984, 0.5995], ["C", 0.9955, 0.8311, 0.5992], ["C", 0.9995, 0.3295, 0.6003], ["Si", 0.167, 0.6663, 0.5569], ["Si", 0.3333, 0.0004, 0.5569], ["Si", 0.1669, 0.1662, 0.5574], ["Si", 0.3323, 0.4983, 0.5569], ["Si", 0.5011, 0.8332, 0.5568], ["Si", 0.5001, 0.3333, 0.5572], ["Si", 0.6668, 0.666, 0.5576], ["Si", 0.8329, 0.9994, 0.5577], ["Si", 0.6657, 0.1661, 0.5575], ["Si", 0.8335, 0.4997, 0.5572], ["Si", 0.9985, 0.833, 0.557], ["Si", 0.0, 0.3324, 0.5576], ["C", 0.1667, 0.5, 0.5431], ["C", 0.3333, 0.8333, 0.5431], ["C", 0.1667, 1.0, 0.5431], ["C", 0.3333, 0.3333, 0.5431], ["C", 0.5, 0.6667, 0.5431], ["C", 0.5, 0.1667, 0.5431], ["C", 0.6667, 0.5, 0.5431], ["C", 0.8333, 0.8333, 0.5431], ["C", 0.6667, 1.0, 0.5431], ["C", 0.8333, 0.3333, 0.5431], ["C", 0.0, 0.6667, 0.5431], ["C", 0.0, 0.1667, 0.5431], ["Si", 0.1667, 0.5, 0.5007], ["Si", 0.3333, 0.8333, 0.5007], ["Si", 0.1667, 1.0, 0.5007], ["Si", 0.3333, 0.3333, 0.5007], ["Si", 0.5, 0.6667, 0.5007], ["Si", 0.5, 0.1667, 0.5007], ["Si", 0.6667, 0.5, 0.5007], ["Si", 0.8333, 0.8333, 0.5007], ["Si", 0.6667, 1.0, 0.5007], ["Si", 0.8333, 0.3333, 0.5007], ["Si", 0.0, 0.6667, 0.5007], ["Si", 0.0, 0.1667, 0.5007], ["C", 0.1667, 0.6667, 0.4866], ["C", 0.3333, 0.0, 0.4866], ["C", 0.1667, 0.1667, 0.4866], ["C", 0.3333, 0.5, 0.4866], ["C", 0.5, 0.8333, 0.4866], ["C", 0.5, 0.3333, 0.4866], ["C", 0.6667, 0.6667, 0.4866], ["C", 0.8333, 0.0, 0.4866], ["C", 0.6667, 0.1667, 0.4866], ["C", 0.8333, 0.5, 0.4866], ["C", 0.0, 0.8333, 0.4866], ["C", 0.0, 0.3333, 0.4866], ["Si", 0.1667, 0.6667, 0.4443], ["Si", 0.3333, 0.0, 0.4443], ["Si", 0.1667, 0.1667, 0.4443], ["Si", 0.3333, 0.5, 0.4443], ["Si", 0.5, 0.8333, 0.4443], ["Si", 0.5, 0.3333, 0.4443], ["Si", 0.6667, 0.6667, 0.4443], ["Si", 0.8333, 0.0, 0.4443], ["Si", 0.6667, 0.1667, 0.4443], ["Si", 0.8333, 0.5, 0.4443], ["Si", 0.0, 0.8333, 0.4443], ["Si", 0.0, 0.3333, 0.4443], ["C", 1.0, 0.5, 0.4304], ["C", 0.1667, 0.8333, 0.4304], ["C", 0.0, 0.0, 0.4304], ["C", 0.1667, 0.3333, 0.4304], ["C", 0.3333, 0.6667, 0.4304], ["C", 0.3333, 0.1667, 0.4304], ["C", 0.5, 0.5, 0.4304], ["C", 0.6667, 0.8333, 0.4304], ["C", 0.5, 1.0, 0.4304], ["C", 0.6667, 0.3333, 0.4304], ["C", 0.8333, 0.6667, 0.4304], ["C", 0.8333, 0.1667, 0.4304], ["Si", 1.0, 0.5, 0.388], ["Si", 0.1667, 0.8333, 0.388], ["Si", 0.0, 0.0, 0.388], ["Si", 0.1667, 0.3333, 0.388], ["Si", 0.3333, 0.6667, 0.388], ["Si", 0.3333, 0.1667, 0.388], ["Si", 0.5, 0.5, 0.388], ["Si", 0.6667, 0.8333, 0.388], ["Si", 0.5, 1.0, 0.388], ["Si", 0.6667, 0.3333, 0.388], ["Si", 0.8333, 0.6667, 0.388], ["Si", 0.8333, 0.1667, 0.388], ["C", 0.1667, 0.6667, 0.3739], ["C", 0.3333, 0.0, 0.3739], ["C", 0.1667, 0.1667, 0.3739], ["C", 0.3333, 0.5, 0.3739], ["C", 0.5, 0.8333, 0.3739], ["C", 0.5, 0.3333, 0.3739], ["C", 0.6667, 0.6667, 0.3739], ["C", 0.8333, 0.0, 0.3739], ["C", 0.6667, 0.1667, 0.3739], ["C", 0.8333, 0.5, 0.3739], ["C", 0.0, 0.8333, 0.3739], ["C", 0.0, 0.3333, 0.3739], ["H", 0.1667, 0.6667, 0.3499], ["H", 0.3333, 0.0, 0.3499], ["H", 0.1667, 0.1667, 0.3499], ["H", 0.3333, 0.5, 0.3499], ["H", 0.5, 0.8333, 0.3499], ["H", 0.5, 0.3333, 0.3499], ["H", 0.6667, 0.6667, 0.3499], ["H", 0.8333, 0.0, 0.3499], ["H", 0.6667, 0.1667, 0.3499], ["H", 0.8333, 0.5, 0.3499], ["H", 0.0, 0.8333, 0.3499], ["H", 0.0, 0.3333, 0.3499], ["Si", 0.0021, 0.5077, 0.0028], ["Si", 0.168, 0.8366, 0.9981], ["Si", 0.9992, 0.0006, 0.0007], ["Si", 0.1644, 0.3313, 0.9998], ["Si", 0.3312, 0.6688, 0.0007], ["Si", 0.3379, 0.1692, 0.999], ["Si", 0.4971, 0.502, 0.9988], ["Si", 0.667, 0.839, 0.0001], ["Si", 0.4993, 0.0006, 0.9999], ["Si", 0.6721, 0.3347, 0.9998], ["Si", 0.8308, 0.6674, 0.9998], ["Si", 0.8331, 0.1696, 0.9998], ["C", 0.1693, 0.6729, 0.015], ["C", 0.3338, 0.0019, 0.0135], ["C", 0.1679, 0.1671, 0.0135], ["C", 0.3309, 0.5, 0.0135], ["C", 0.4995, 0.8342, 0.014], ["C", 0.5035, 0.3374, 0.0128], ["C", 0.6644, 0.6692, 0.0132], ["C", 0.8342, 0.0037, 0.0142], ["C", 0.6665, 0.1668, 0.0141], ["C", 0.8326, 0.5032, 0.0149], ["C", 0.9995, 0.8334, 0.0133], ["C", 0.0002, 0.3354, 0.0138], ["Si", 0.1676, 0.6686, 0.0566], ["Si", 0.3332, 0.0001, 0.0558], ["Si", 0.167, 0.1666, 0.0561], ["Si", 0.3328, 0.4997, 0.0561], ["Si", 0.4998, 0.8333, 0.0563], ["Si", 0.5008, 0.3341, 0.0557], ["Si", 0.6659, 0.6668, 0.0559], ["Si", 0.8333, 0.0007, 0.0564], ["Si", 0.6664, 0.1665, 0.0562], ["Si", 0.8326, 0.5007, 0.0567], ["Si", 0.0001, 0.8329, 0.0559], ["Si", 0.9999, 0.3331, 0.0563], ["C", 0.1667, 0.5, 0.0703], ["C", 0.3333, 0.8333, 0.0703], ["C", 0.1667, 1.0, 0.0703], ["C", 0.3333, 0.3333, 0.0703], ["C", 0.5, 0.6667, 0.0703], ["C", 0.5, 0.1667, 0.0703], ["C", 0.6667, 0.5, 0.0703], ["C", 0.8333, 0.8333, 0.0703], ["C", 0.6667, 1.0, 0.0703], ["C", 0.8333, 0.3333, 0.0703], ["C", 0.0, 0.6667, 0.0703], ["C", 0.0, 0.1667, 0.0703], ["Si", 0.1667, 0.5, 0.1127], ["Si", 0.3333, 0.8333, 0.1127], ["Si", 0.1667, 1.0, 0.1127], ["Si", 0.3333, 0.3333, 0.1127], ["Si", 0.5, 0.6667, 0.1127], ["Si", 0.5, 0.1667, 0.1127], ["Si", 0.6667, 0.5, 0.1127], ["Si", 0.8333, 0.8333, 0.1127], ["Si", 0.6667, 1.0, 0.1127], ["Si", 0.8333, 0.3333, 0.1127], ["Si", 0.0, 0.6667, 0.1127], ["Si", 0.0, 0.1667, 0.1127], ["C", 0.1667, 0.6667, 0.1268], ["C", 0.3333, 0.0, 0.1268], ["C", 0.1667, 0.1667, 0.1268], ["C", 0.3333, 0.5, 0.1268], ["C", 0.5, 0.8333, 0.1268], ["C", 0.5, 0.3333, 0.1268], ["C", 0.6667, 0.6667, 0.1268], ["C", 0.8333, 0.0, 0.1268], ["C", 0.6667, 0.1667, 0.1268], ["C", 0.8333, 0.5, 0.1268], ["C", 0.0, 0.8333, 0.1268], ["C", 0.0, 0.3333, 0.1268], ["Si", 0.1667, 0.6667, 0.1691], ["Si", 0.3333, 0.0, 0.1691], ["Si", 0.1667, 0.1667, 0.1691], ["Si", 0.3333, 0.5, 0.1691], ["Si", 0.5, 0.8333, 0.1691], ["Si", 0.5, 0.3333, 0.1691], ["Si", 0.6667, 0.6667, 0.1691], ["Si", 0.8333, 0.0, 0.1691], ["Si", 0.6667, 0.1667, 0.1691], ["Si", 0.8333, 0.5, 0.1691], ["Si", 0.0, 0.8333, 0.1691], ["Si", 0.0, 0.3333, 0.1691], ["C", 1.0, 0.5, 0.1831], ["C", 0.1667, 0.8333, 0.1831], ["C", 0.0, 0.0, 0.1831], ["C", 0.1667, 0.3333, 0.1831], ["C", 0.3333, 0.6667, 0.1831], ["C", 0.3333, 0.1667, 0.1831], ["C", 0.5, 0.5, 0.1831], ["C", 0.6667, 0.8333, 0.1831], ["C", 0.5, 1.0, 0.1831], ["C", 0.6667, 0.3333, 0.1831], ["C", 0.8333, 0.6667, 0.1831], ["C", 0.8333, 0.1667, 0.1831], ["Si", 1.0, 0.5, 0.2254], ["Si", 0.1667, 0.8333, 0.2254], ["Si", 0.0, 0.0, 0.2254], ["Si", 0.1667, 0.3333, 0.2254], ["Si", 0.3333, 0.6667, 0.2254], ["Si", 0.3333, 0.1667, 0.2254], ["Si", 0.5, 0.5, 0.2254], ["Si", 0.6667, 0.8333, 0.2254], ["Si", 0.5, 1.0, 0.2254], ["Si", 0.6667, 0.3333, 0.2254], ["Si", 0.8333, 0.6667, 0.2254], ["Si", 0.8333, 0.1667, 0.2254], ["C", 0.1667, 0.6667, 0.2396], ["C", 0.3333, 0.0, 0.2396], ["C", 0.1667, 0.1667, 0.2396], ["C", 0.3333, 0.5, 0.2396], ["C", 0.5, 0.8333, 0.2396], ["C", 0.5, 0.3333, 0.2396], ["C", 0.6667, 0.6667, 0.2396], ["C", 0.8333, 0.0, 0.2396], ["C", 0.6667, 0.1667, 0.2396], ["C", 0.8333, 0.5, 0.2396], ["C", 0.0, 0.8333, 0.2396], ["C", 0.0, 0.3333, 0.2396], ["H", 0.1667, 0.6667, 0.2635], ["H", 0.3333, 0.0, 0.2635], ["H", 0.1667, 0.1667, 0.2635], ["H", 0.3333, 0.5, 0.2635], ["H", 0.5, 0.8333, 0.2635], ["H", 0.5, 0.3333, 0.2635], ["H", 0.6667, 0.6667, 0.2635], ["H", 0.8333, 0.0, 0.2635], ["H", 0.6667, 0.1667, 0.2635], ["H", 0.8333, 0.5, 0.2635], ["H", 0.0, 0.8333, 0.2635], ["H", 0.0, 0.3333, 0.2635], ["O", 0.005, 0.5232, 0.9672], ["Y", 0.1793, 0.1322, 0.9326], ["O", 0.7653, 0.3014, 0.7015], ["Y", 0.2563, 0.7699, 0.926], ["O", 0.0203, 0.3103, 0.7947], ["O", 0.4848, 0.502, 0.9615], ["O", 0.3725, 0.1363, 0.7775], ["Y", 0.1422, 0.6957, 0.8343], ["O", 0.8963, 0.1547, 0.7389], ["O", 0.8448, 0.4849, 0.9107], ["Zr", 0.2577, 0.7565, 0.6737], ["O", 0.3456, 0.6682, 0.7026], ["O", 0.8253, 0.7745, 0.7699], ["O", 0.6802, 0.8609, 0.9629], ["O", 0.4126, 0.6767, 0.9061], ["O", 0.8194, 0.1621, 0.6505], ["O", 0.4085, 0.194, 0.8366], ["Zr", 0.0549, 0.9454, 0.8645], ["O", 0.4781, 0.4934, 0.6503], ["Zr", 0.3307, 0.3141, 0.6824], ["Y", 0.9989, 0.838, 0.683], ["Y", 0.769, 0.3502, 0.8702], ["O", 0.8425, 0.6557, 0.652], ["O", 0.7021, 0.3838, 0.7606], ["O", 0.6744, 0.346, 0.6507], ["Zr", 0.448, 0.5914, 0.8146], ["O", 0.2963, 0.3478, 0.9058], ["Zr", 0.5889, 0.7339, 0.8831], ["Zr", 0.3266, 0.018, 0.7382], ["O", 0.2653, 0.0993, 0.8857], ["Y", 0.9619, 0.1531, 0.6816], ["Zr", 0.8257, 0.8336, 0.9362], ["O", 0.1673, 0.3121, 0.6516], ["O", 0.0687, 0.6637, 0.6973], ["O", 0.7768, 0.2084, 0.9068], ["Zr", 0.3945, 0.3274, 0.8686], ["Y", 0.6433, 0.5619, 0.7429], ["O", 0.3215, 0.9318, 0.6971], ["O", 0.6111, 0.1251, 0.8464], ["O", 0.8311, 0.1757, 0.9624], ["O", 0.6083, 0.8085, 0.8396], ["O", 0.6579, 0.8133, 0.6516], ["O", 0.4644, 0.967, 0.9037], ["O", 0.5584, 0.331, 0.889], ["O", 0.3022, 0.3572, 0.8221], ["O", 0.6952, 0.3392, 0.9634], ["Zr", 0.8537, 0.49, 0.6788], ["O", 0.0062, 0.5022, 0.6502], ["O", 0.1522, 0.8335, 0.6476], ["O", 0.1056, 0.1339, 0.7704], ["O", 0.9918, 0.9953, 0.9637], ["O", 0.013, 0.4594, 0.7438], ["Zr", 0.7463, 0.2294, 0.745], ["O", 0.5043, 0.9942, 0.9634], ["O", 0.4926, 0.4843, 0.7044], ["O", 0.3757, 0.882, 0.8319], ["O", 0.254, 0.5722, 0.8266], ["Zr", 0.5761, 0.9563, 0.8176], ["O", 0.7229, 0.9183, 0.9067], ["O", 0.1286, 0.5006, 0.9182], ["Zr", 0.3923, 0.0193, 0.8671], ["O", 0.0787, 0.1363, 0.845], ["Zr", 0.5166, 0.6674, 0.6805], ["O", 0.9002, 0.9473, 0.7056], ["O", 0.5016, 0.7817, 0.7874], ["O", 0.4997, 0.5444, 0.8568], ["O", 0.9953, 0.444, 0.8521], ["Zr", 0.9395, 0.9627, 0.7483], ["Zr", 0.4054, 0.709, 0.7469], ["O", 0.8381, 0.6124, 0.7162], ["O", 0.6652, 0.1213, 0.7866], ["O", 0.3545, 0.1784, 0.6509], ["O", 0.8813, 0.7691, 0.8459], ["Zr", 0.1053, 0.3333, 0.7526], ["O", 0.8138, 0.6678, 0.9627], ["O", 0.1638, 0.3235, 0.9623], ["O", 0.1734, 0.8398, 0.9615], ["O", 0.3164, 0.5105, 0.7636], ["O", 0.4739, 0.9668, 0.6492], ["O", 0.1815, 0.8235, 0.8768], ["O", 0.5909, 0.7391, 0.7255], ["Zr", 0.9213, 0.3837, 0.9348], ["O", 0.9932, 0.6569, 0.7922], ["O", 0.9934, 0.9406, 0.9072], ["O", 0.6933, 0.6608, 0.9083], ["Y", 0.6423, 0.4589, 0.9324], ["O", 0.1638, 0.2853, 0.7109], ["Zr", 0.2264, 0.1374, 0.8072], ["Zr", 0.0332, 0.6587, 0.7458], ["Y", 0.5305, 0.1413, 0.6807], ["O", 0.3247, 0.6654, 0.9637], ["O", 0.3747, 0.189, 0.7103], ["Zr", 0.6545, 0.0329, 0.932], ["O", 0.5463, 0.0771, 0.7306], ["O", 0.0032, 0.0027, 0.6509], ["O", 0.5916, 0.5453, 0.7932], ["O", 0.3517, 0.6631, 0.648], ["O", 0.3432, 0.1743, 0.9626], ["O", 0.0892, 0.8967, 0.7357], ["O", 0.7424, 0.456, 0.8292], ["Y", 0.5893, 0.272, 0.8024], ["Zr", 0.0993, 0.353, 0.8336], ["O", 0.2567, 0.7845, 0.7517], ["Zr", 0.3052, 0.5004, 0.9353], ["Zr", 0.8111, 0.6484, 0.8098], ["O", 0.1574, 0.9432, 0.8247]]}, "definitions": "The barrier for holes is the channel's valence edge less the insulator's, and that for electrons is the insulator's conduction edge less the channel's. By our own rule, the glass's valence edge passes over one filled level for every 20 anions, which in oxides usually puts it 0.2 to 0.7 eV under the highest, and with nitrogen can put it further. Its conduction edge passes over up to as many empty levels that are spread over fewer than ten atoms.", "notes_on_the_results": {"known_limit": "Against 12 measured cases on GaN and SiC, ten of this method's conduction edges were within about 0.8 eV, as often high as low. MgO's was about 3 eV too low, and that of an oxide of Al and Ti 1.5 eV too high. So a change in the barrier for electrons between insulators was no better than predicting none. "}, "run_times": ["r²SCAN and HSE06 on the channel's crystal (8 atoms): 8 s on 16 vCPUs (Intel Xeon).", "melt, quench and vibrations of the glass with PET-MAD, 6 runs (97 atoms): 1,928 to 1,986 s each on 4 vCPUs (AMD EPYC).", "r²SCAN relaxation of the glass in the DFT code, 6 runs (97 atoms): 87 to 364 s each on 16 vCPUs (AMD EPYC, Intel Xeon).", "levels of the glass in the DFT code, once with HSE06 and twice with dielectric-dependent PBE0, 6 runs (97 atoms): 186 to 723 s each on 16 vCPUs (AMD EPYC, Intel Xeon).", "melt and quench of the insulator on the channel with PET-MAD, 10 runs (274 atoms): 1,029 to 2,319 s each on 16 vCPUs (AMD EPYC, Intel Xeon).", "r²SCAN relaxation of the stack in the DFT code, 10 runs (370 atoms): 165 to 379 s each on 16 vCPUs (AMD EPYC, Intel Xeon)."]}